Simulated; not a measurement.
{"subject": "a clean grain boundary", "material": "Mo (bcc)", "boundary": "Σ43 (335)[1-10] symmetric tilt boundary", "method": "Plane-wave PAW DFT in our DFT code, at 0 K, without vibrations or spin–orbit coupling. The cell is a periodic bicrystal of 108 atoms, with two equivalent boundaries about 13 Å apart. r²SCAN relaxed its atoms (to 0.01 eV/Å, from a shaken start in place of the program's test for saddles) and its third vector, with the other two held at r²SCAN's bulk lattice. The boundary's energy is the bicrystal's excess over the perfect crystal, on the same k-points in the plane. The work of separation is the energy to part one boundary into two faces in the same repeat, so it has no plastic work and no larger reconstruction. The faces are as the cut leaves them, and may keep part of the boundary. r²SCAN relaxed the faces on a coarser mesh, and their energy is on the bicrystal's. The values in PBEsol and RPBE are single points on r²SCAN's structures, scaled evenly to each method's own bulk volume. The bicrystal's mesh has 56 k-points, a Gaussian smearing of 0.15 eV is extrapolated to none, and the smooth cutoff's middle is 450 eV in r²SCAN, 450 eV in PBEsol and 450 eV in RPBE. The search for lower electronic states was on for these energies.", "search": "Potentials only proposed the structures. 1,033 trials, many with annealing, varied the grains' slide and the boundary's number of atoms, in repeats of up to 2 coincidence cells. Most ran on the learned potential NEP89, and the learned potential PET-MAD ranked the best. The first two searches, which were independent, ended on the same energy. r²SCAN relaxed 5 candidates, and this is the lowest that ended soundly, or the simplest within 0.003 J/m² plus 0.7% of it. The cut is the weakest that the potential found among 98 flat and wavy ones, with the two weakest compared in r²SCAN.", "lab_check": "This sort missed its lab check, of clean boundaries in metals. The median of three of our higher-energy boundaries stood for a polycrystal. The energies were measured hot, and ours are at 0 K. Works of separation are unchecked.", "our_tests": "These are of samples from all our crystals. Of 62 boundaries searched again, about three times as long and from other seeds, 4 fell by 3 to 5% in energy and no other by over 1%. In 30, grains 1.7 times as thick changed the energy by 1.3% on average (at most 6.5%), and the excess volume by 0.03 Å (10% of its mean). Relaxing 13 again, with no symmetry and the program's own tolerances and test for saddles, left 12 within 0.5%, while one grain of the other transformed. On six, VASP's r²SCAN was within 3% of our DFT code's in the work of separation, and in the energy within 4%, or 0.003 J/m² for a twin of 0.02.", "geometry": {"relation": "The upper grain is the lower one turned by 180° about the boundary's normal.", "disorientation_deg": 60.8, "lower_grain's_directions": {"x": "[1-10]", "y": "[55-6]"}, "r²SCAN_lattice_constants_A": [3.151, 3.151, 3.151], "in_series": ["symmetric tilt about [1-10], at 80.6° (the tilt angle, which is 0° on (001))"]}, "boundary_energy_J_m2": {"r²SCAN": 1.64, "PBEsol": 1.587, "RPBE": 1.46}, "work_of_separation_J_m2": {"r²SCAN": 4.82, "PBEsol": 5.13, "RPBE": 4.17}, "agreement": "The methods agree on the sign of the boundary's energy, and span 11% of r²SCAN's value. The methods agree on the sign of the work of separation, and span 20% of r²SCAN's value.", "r²SCAN_form": {"about": "A bond joins atoms within 3.8 Å. An atom is disturbed if its nearest shells, of twelve or more atoms, lie, as a root mean square, over a tenth of the shortest bond from their places in either grain. A hole's radius is the distance from its middle to the nearest nucleus. Counts are for one boundary.", "excess_volume_A3_per_A2": 0.12, "repeat_in_coincidence_cells": 1, "repeat's_area_A2": 65.1, "the_boundary's_plane_is": "no mirror or glide plane", "disturbed_atoms_per_nm2": 26.1, "net_bonds_missing_per_nm2": 4.6, "bonds_cut_in_separation_per_nm2": 63.0, "shortest_distances_A": {"bicrystal": {"Mo–Mo": 2.44}, "bulk": {"Mo–Mo": 2.73}}, "roomiest_hole's_radius_A": {"bicrystal": 2.1, "bulk": 1.76}}, "r²SCAN_sites": {"about": "The 12 most disturbed of the boundary's unlike sites, and then the bulk's.", "columns": ["element", "height_over_the_boundary_A", "in_each_repeat", "bonds", "shortest_bond_A", "mean_bond_A", "voronoi_volume_A3", "bader_charge_e"], "rows": [["Mo", -0.24, 1, 11, 2.44, 2.79, 15.5, -0.16], ["Mo", 0.44, 1, 14, 2.6, 3.02, 17.2, 0.03], ["Mo", -2.5, 1, 12, 2.44, 2.8, 14.8, -0.17], ["Mo", 1.26, 1, 14, 2.61, 2.9, 15.5, 0.01], ["Mo", 1.27, 1, 14, 2.67, 2.93, 16.1, 0.01], ["Mo", 1.32, 1, 14, 2.71, 2.97, 16.8, 0.0], ["Mo", 1.22, 1, 13, 2.55, 2.83, 14.9, -0.05], ["Mo", -0.15, 1, 14, 2.6, 3.0, 16.8, -0.02], ["Mo", -1.66, 1, 14, 2.52, 3.02, 17.6, 0.04], ["Mo", 1.47, 1, 15, 2.75, 3.03, 17.2, 0.11], ["Mo", -1.26, 1, 14, 2.55, 2.92, 15.7, 0.03], ["Mo", -3.33, 1, 13, 2.66, 2.95, 17.2, 0.04], ["Mo", "bulk", null, 14, 2.73, 2.91, 15.6, 0.0]]}, "r²SCAN_other_forms": [{"repeat_in_coincidence_cells": 1, "boundary_energy_J_m2": 1.657, "excess_volume_A3_per_A2": 0.16}, {"repeat_in_coincidence_cells": 1, "boundary_energy_J_m2": 1.667, "excess_volume_A3_per_A2": 0.14}], "r²SCAN_structure": {"about": "The relaxed bicrystal, in Cartesian Å. One boundary lies at z = 13.10, and the other at about 0.", "cell": [[4.456, 0.0, 0.0], [2.228, 14.61, 0.0], [0.0, 0.0, 26.195]], "atoms": ["Mo 4.46 6.33 0.44", "Mo 4.46 8.89 1.22", "Mo 4.46 11.50 1.26", "Mo 4.46 14.16 1.27", "Mo 2.23 2.27 1.32", "Mo 2.23 5.07 1.47", "Mo 2.23 7.86 2.24", "Mo 2.23 10.56 2.57", "Mo 2.23 13.23 2.61", "Mo 4.46 1.33 2.65", "Mo 4.46 4.06 2.74", "Mo 4.46 6.71 3.22", "Mo 4.46 9.52 3.70", "Mo 4.46 12.26 3.86", "Mo 2.23 0.35 3.91", "Mo 2.23 3.05 4.02", "Mo 2.23 5.71 4.35", "Mo 2.23 8.46 4.81", "Mo 2.23 11.22 5.09", "Mo 2.23 13.94 5.19", "Mo 4.46 2.03 5.27", "Mo 4.46 4.71 5.53", "Mo 4.46 7.45 5.93", "Mo 4.46 10.19 6.27", "Mo 4.46 12.92 6.44", "Mo 2.23 1.01 6.54", "Mo 2.23 3.70 6.71", "Mo 2.23 6.45 7.07", "Mo 2.23 9.18 7.44", "Mo 2.23 11.88 7.70", "Mo 2.23 14.60 7.80", "Mo 4.46 2.67 7.92", "Mo 4.46 5.40 8.15", "Mo 4.46 8.20 8.63", "Mo 4.46 10.89 8.91", "Mo 4.46 13.58 9.08", "Mo 2.23 1.66 9.18", "Mo 2.23 4.36 9.31", "Mo 2.23 7.22 9.77", "Mo 2.23 9.89 10.22", "Mo 2.23 12.60 10.34", "Mo 4.46 0.68 10.43", "Mo 4.46 3.34 10.52", "Mo 4.46 6.02 10.60", "Mo 4.46 9.04 11.44", "Mo 4.46 11.64 11.64", "Mo 4.46 14.30 11.71", "Mo 2.23 2.39 11.76", "Mo 2.23 5.09 11.84", "Mo 4.46 6.95 12.86", "Mo 2.23 10.81 12.95", "Mo 2.23 13.42 12.97", "Mo 4.46 1.48 13.00", "Mo 4.46 4.17 13.03", "Mo 2.23 8.28 13.54", "Mo 2.23 5.72 14.31", "Mo 2.23 3.11 14.36", "Mo 2.23 0.45 14.37", "Mo 4.46 12.34 14.42", "Mo 4.46 9.54 14.57", "Mo 4.46 6.75 15.34", "Mo 4.46 4.05 15.67", "Mo 4.46 1.37 15.71", "Mo 2.23 13.28 15.75", "Mo 2.23 10.55 15.84", "Mo 2.23 7.90 16.32", "Mo 2.23 5.09 16.80", "Mo 2.23 2.35 16.95", "Mo 4.46 14.26 17.01", "Mo 4.46 11.56 17.12", "Mo 4.46 8.90 17.45", "Mo 4.46 6.15 17.91", "Mo 4.46 3.39 18.19", "Mo 4.46 0.67 18.29", "Mo 2.23 12.58 18.37", "Mo 2.23 9.90 18.63", "Mo 2.23 7.16 19.02", "Mo 2.23 4.41 19.37", "Mo 2.23 1.69 19.54", "Mo 4.46 13.60 19.64", "Mo 4.46 10.91 19.81", "Mo 4.46 8.16 20.17", "Mo 4.46 5.43 20.54", "Mo 4.46 2.73 20.80", "Mo 4.46 0.01 20.90", "Mo 2.23 11.94 21.02", "Mo 2.23 9.21 21.25", "Mo 2.23 6.41 21.72", "Mo 2.23 3.72 22.01", "Mo 2.23 1.03 22.18", "Mo 4.46 12.95 22.27", "Mo 4.46 10.24 22.41", "Mo 4.46 7.39 22.87", "Mo 4.46 4.72 23.32", "Mo 4.46 2.01 23.43", "Mo 2.23 13.93 23.53", "Mo 2.23 11.27 23.61", "Mo 2.23 8.59 23.70", "Mo 2.23 5.57 24.54", "Mo 2.23 2.97 24.74", "Mo 2.23 0.31 24.80", "Mo 4.46 12.22 24.86", "Mo 4.46 9.52 24.94", "Mo 2.23 7.66 25.95", "Mo 4.46 3.79 26.05", "Mo 4.46 1.19 26.07", "Mo 2.23 13.13 26.10", "Mo 2.23 10.44 26.13"]}, "run_times": ["search for the boundary's low forms, on the learned potential NEP89 (in LAMMPS) and the learned potential PET-MAD, 2 runs: 443 to 477 s each on 16 vCPUs (AMD EPYC).", "r²SCAN relaxation of the bulk, in our DFT code (1 atoms): 12 s on 16 vCPUs (AMD EPYC).", "r²SCAN relaxation of one form of the boundary, with single points of it and of the perfect crystal, in our DFT code, 4 runs (100 to 108 atoms): 512 to 863 s each on 16 vCPUs (AMD EPYC, Intel Xeon).", "r²SCAN relaxation of one form of the boundary, with single points of it and of the perfect crystal, in our DFT code (214 atoms): 1,323 s on 32 vCPUs (AMD EPYC).", "r²SCAN single points of the bicrystal and the perfect crystal, in our DFT code, 3 runs (100 to 108 atoms): 1,017 to 1,364 s each on 32 vCPUs (AMD EPYC).", "search for the weakest cut, on the learned potential PET-MAD (108 atoms): 83 s on 16 vCPUs (AMD EPYC).", "r²SCAN relaxation and single point of the cleaved cell, in our DFT code, 2 runs (108 atoms): 1,835 to 2,753 s each on 32 vCPUs (AMD EPYC, Intel Xeon).", "PBEsol relaxation of the bulk, in our DFT code (1 atoms): 13 s on 16 vCPUs (AMD EPYC).", "PBEsol single points of the bicrystal and the perfect crystal, in our DFT code (108 atoms): 1,006 s on 16 vCPUs (AMD EPYC).", "PBEsol single point of the cleaved cell, in our DFT code (108 atoms): 1,006 s on 32 vCPUs (Intel Xeon).", "RPBE relaxation of the bulk, in our DFT code (1 atoms): 13 s on 16 vCPUs (AMD EPYC).", "RPBE single points of the bicrystal and the perfect crystal, in our DFT code (108 atoms): 846 s on 16 vCPUs (AMD EPYC).", "RPBE single point of the cleaved cell, in our DFT code (108 atoms): 653 s on 32 vCPUs (Intel Xeon)."]}